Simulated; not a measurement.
{"formula": "Ag2BiSnSe4", "space_group": "R3m", "property": "optical response and colour of a metal", "method": {"name": "r²SCAN", "program": "dft", "known_error": "In our tests on 21 metals, its reflectance near 633 nm missed the measured one by 4 percentage points in the median, but by 19 to 28 in copper, TiN and AuAl₂, and in an earlier test by 38 in VN."}, "notes": ["The spectrum is that of independent particles, without local fields or spin–orbit coupling. The free electrons' damping isn't calculated, but taken as 0.1 eV. The transitions between bands are smeared by 0.1 eV, and their lifetimes, which would smooth peaks and dips, are left out.", "A reflectance is a flat surface's at normal incidence, and the colour is that of its mirror reflection in daylight. They and ε are means over polarisations. The film is free-standing and has that mean ε, and the sunlight is AM1.5G. The sphere is far smaller than the wavelength, and a value for a range is a mean over photon energy.", "r²SCAN puts the filled d bands of Ag too high, so any transitions from them begin too low, in a true metal by some tenths of an eV.", "The lowest plasmon is taken as the first energy at which ε₁ rises through zero with an ε₂ under 2, or under 5 if that zero is sharp. The strongest peak of energy loss can lie far higher. Over 8 eV ε₁ often grazes zero, so the plasmon can be many eV wide, and another zero could have counted. Its energy hasn't been tested against measurement."], "structure": {"cell": {"a": 4.109, "c": 40.212}, "sites": [["Ag", "3a", 0, 0, 0], ["Ag", "3a", 0, 0, 0.2665], ["Bi", "3a", 0, 0, 0.512], ["Sn", "3a", 0, 0, 0.7503], ["Se", "3a", 0, 0, 0.1332], ["Se", "3a", 0, 0, 0.3783], ["Se", "3a", 0, 0, 0.6331], ["Se", "3a", 0, 0, 0.8877]], "relaxed_in": "r²SCAN", "starting_structure": "a calculated one from the Alexandria database"}, "values": {"unscreened_plasma_energy_of_free_electrons_eV": 2.72, "least_unscreened_plasma_energy_over_polarisations_eV": 2.45, "polarisation_of_plasmon_and_onset": "across c", "lowest_plasmon_eV": 15.52, "interband_onset_eV": null, "reflectance_percent": {"450 nm": 55, "550 nm": 52, "633 nm": 53, "650 nm": 53}, "permittivity_at_633_nm": {"ε1": 19, "ε2": 25}, "interband_ε2": {"0.5 eV": 19, "0.75 eV": 13, "1 eV": 7.7, "1.25 eV": 4.8, "1.5 eV": 9.0, "2 eV": 26, "3 eV": 22, "5 eV": 4.2}, "colour_CIELAB": {"L*": 78, "a*": 2, "b*": -3, "C*": 3}, "sunlight_absorbed_by_an_opaque_piece_percent": 52, "daylight_through_a_10_nm_film_percent": 17, "width_of_hyperbolic_range_eV": 0.0, "absorption_of_a_small_sphere_in_water_um2_per_um3": {"400 to 700 nm": 9.1, "700 to 1350 nm": 3.4}, "mean_interband_ε2_from_800_to_2500_nm": 9.5}, "ground_state": {"method": "r²SCAN", "program": "dft", "energy_above_hull_meV_per_atom": 72, "magnetic_order": "none"}, "notes_on_the_results": {"notes": ["The free electrons' plasma energy is 2.72 eV (2.9 across c and 2.5 along c). The plasmon is given for light polarised across c, where the crystal conducts best. That polarisation's ε₁ first rises through zero at 0.93 eV, but with an ε₂ of 12 that is too damped to count as a plasmon. The lowest zero that is sharp, or has little loss, is the plasmon at 15.52 eV.", "Up to 8 eV, the mean ε₂ of the transitions between bands has a local peak of 27 at 2.5 eV. For light polarised across c, the ε₂ of the transitions between bands is already over 1 at 0.3 eV, the lowest energy that is looked at, so no onset is given. A clear window, in which it stays under 1 just above the plasmon, is looked for only where the plasmon lies under 5 eV.", "Between 0.5 and 5 eV, a small sphere of it in water absorbs with its most prominent peak at 0.98 eV, where its cross-section for each volume is 6.7 μm² per μm³ and ε is 1.3 + 10i for the polarisation that absorbs most. By 5 eV that cross-section has risen further, to 128. The sphere's plasmon needs ε₁ near −3.5 and a small ε₂.", "From 6.57 eV to 7.36 eV, ε₁ is negative for one polarisation and positive for another, and that is the widest of several such stretches. But to count as hyperbolic it has to be larger in size than ε₂ in both, and no such range is 0.05 eV wide. Within that stretch it comes nearest at 6.76 eV, where ε is −0.34 + 3.4i across c and 0.24 + 2.7i along c."]}, "run_times": {"this_property": ["r²SCAN single point with independent-particle optics (8 atoms, 392 k-points, 121 bands, k·p interpolation between the k-points): 1.9 min on 4 vCPUs (AMD EPYC)."]}}